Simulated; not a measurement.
{"property": "capture of carriers at a defect's level", "host": "Hf₀.₅Zr₀.₅O₂ in hafnia's polar orthorhombic form, with Hf and Zr in alternate (001) planes", "formula": "HfZrO4", "space_group": "Pc", "defect": "Al on a site of Hf next to La on a site of Hf", "symbol": "Al_Hf–La_Hf", "level": "(+2/+1)", "method": "Every value is calculated by DFT, and not measured, in our plane-wave PAW DFT code. Each is under its method's name: the screened hybrid HSE06; DD-r²SCAN, which is r²SCAN with a share of 1/ε∞ = 0.205 of unscreened exact exchange; the middle-range hybrid HISS; or plain r²SCAN, whose gap is too narrow. The cell has 144 sites, on r²SCAN's lattice, with one mean-value k-point and smooth cutoffs centred on 510 eV (HSE06 and HISS) and 540 eV (DD-r²SCAN and r²SCAN). Each charge's start came from a search of many sites, shapes and spins in r²SCAN and HSE06, on an earlier build. HSE06 relaxed those starts. To find two states that a downhill path joins, one charge's structure is then given the other charge and relaxed. Each method relaxed both states at those spins, and followed each along the line through the minima, with closed shells kept unpolarised. Lower electronic states were searched for at both minima's structures, and not at the other points. The points take a looser SCF tolerance than the default, which moved a test's energy by under 0.2 meV. Where the carrier leaves its orbital on the defect, the difference of the two curves is extended as a straight line. Levels have Kumagai and Oba's correction (Phys. Rev. B 89, 195205), and count from that method's own band edges. The ions beyond the cell are added, as a second vibration that a point charge displaces, to the relaxation energies, Huang–Rhys factors, light, barriers and cross-sections. Cross-sections follow Alkauskas, Yan and Van de Walle (Phys. Rev. B 90, 075202), on each method's anharmonic curves. All take HSE06's electron–phonon coupling with the bands within 26 meV of the edge, uncorrected for the cell's charge, and a point charge's Sommerfeld factor at HSE06's harmonic mean mass. That analysis is by our own code. There is no spin–orbit coupling, dispersion term, vibrational entropy or narrowing of the gap by vibrations.", "lab_check": {"result": "This kind missed most of the marks that were set before it was compared with measurements. Only its levels passed. The figures are HSE06's, mostly for Si, Ge and GaN, and no gate oxide or silicon nitride was checked.", "levels": "Passed in HSE06 and DD-r²SCAN, and missed in the other two. 55 of 57 were found, and missed by 0.13 eV on average (10% of the gap), and by up to 0.67. DD-r²SCAN's missed by 0.13, HISS's by 0.18 and r²SCAN's by 0.28. Differences within a host missed by 0.14 eV, which is 90% of their mean size, though those over 0.2 eV had the right sign in 93% of pairs. The only three in oxides (Ga₂O₃ and ZnO) were all about 0.4 eV too shallow (34 to 71% of their depth). HSE06's gaps of GaN and AlN are 8% too narrow, and the other hybrids' 5 to 16% too wide. Oxides' gaps may be further off.", "relaxation_energies": "Missed. 20 were too large by 0.17 eV on average (53% of the measured mean), as an offset and not a factor, and the other hybrids' were larger still. In GaN about 0.07 eV of that comes from how the measured ones are defined. Changes within a host were good to 28%, and those over 0.1 eV had the right sign in 96% of pairs. Ten phonon energies were 37% too low, largely as they leave out the ions beyond the cell.", "light": "Missed. All 16 energies were too low, by 0.45 eV on average (17%; DD-r²SCAN's missed by 12% and HISS's by 11%) and by up to 1.3 in ZnO, though changes over 0.2 eV within a host all had the right sign. Ten widths in GaN were within 11% on average, but their order was unreliable.", "cross_sections": "Missed badly. 30 of 44 got a value. The 16 that release under three times their relaxation energy were off by a median factor of 10, and by up to 10⁵. The other 14 were off by a median factor of about 6,000, and by up to 10¹⁰ or more, nearly all too low, as were all 7 at attractive centres.", "barriers": "Missed. The cross-sections' own had a value for only 11, which missed by 0.02 eV on average, or as much as their size. Of the 16 classical barriers on the curves, 8 were under 0.1 eV, and the rest were 0.12 to 2.3 eV. So a high barrier or a small cross-section here doesn't show that the real capture is slow."}, "known_error": "A random sample, of 69 levels of 25 defects, was repeated in HSE06 in a cell about twice as large, at one k-point. In gaps over 2 eV the levels moved by 0.3% of the gap on average, the relaxation energies by 1.5% of their mean and the barriers by 5% of theirs. In narrower gaps those were 1.3%, 7% and 27%, the last mostly in a few cases. Cross-sections typically moved under twofold, but at worst by over 10⁵ (in Ge). By the later, fuller set of those repeats, about one in nine distances between the minima, and one in seven Huang–Rhys factors, moved by 10% or more. Searching 26 crossings in all coordinates changed their barriers by about 20% of their mean, and lowered 5 by over 0.1 eV. In a small cell, VASP's HSE06 repeated 172 sums of the two relaxation energies to 0.3% of their mean in the wider gaps, and to 0.5% in the narrower. In one more it ended in another electronic state, and was 55% higher. A barrier that rests on an extended curve is rough. Searching 61 defects again, with three times the random moves, found a lower state at 7 of their 183 stable charges (4%).", "definitions": "Q is the mass-weighted distance along the straight line from the higher charge's minimum (x = 0) to the lower's (x = 1). A charge's relaxation energy is its energy at the other's structure above its own minimum. Its phonon energy is from the cell's curvature along Q about that minimum, and its Huang–Rhys factor counts the phonons in its relaxation. A barrier on the curves is the least classical energy at which the two states meet, with the carrier at its band's edge. Tunnelling or a crossing off the line can make a real activation energy far lower, and a repulsive centre's field adds to it. Marcus's is (released − λ)²/4λ, for the mean relaxation energy λ, where the two are within twofold. A capture is inverted if it releases more than the final charge's relaxation energy. Light's energies are vertical ones, between the level and that band's edge. They're given where they lie in the gap and both charges keep the carrier on the defect, and don't show that it glows. A width is at half height, for a Gaussian. It takes one vibration along the line for all those in the cell, and so is narrower than they would give wherever soft and stiff ones both take part. A cross-section is for direct capture by many phonons alone, into one final structure, and is the coefficient over √(3kT/m), with the density-of-states mass. It leaves out capture through excited or hydrogen-like states, other vibrations, Auger capture and light, so a real one can be far larger. The carrier is taken to be in its band, though many oxides trap holes by themselves. A host's atom between the sites, with an empty site beside it, has sometimes just swung aside by about 1 Å, with its bonds whole. A small v is a vacancy.", "notes_with_values_in_HSE06_unless_they_name_another_method": ["In this host HSE06 traps a hole with no defect, about 0.35 eV from its band's edge. So a defect binds one only by as much as its level is deeper than that.", "Some of these results are doubtful; see the notes after them."], "band_gap_eV": {"HSE06": 5.62, "DD-r²SCAN": 6.33, "HISS": 6.49, "r²SCAN": 4.47}, "level_above_valence_band_eV": {"HSE06": 0.43, "DD-r²SCAN": 0.83, "HISS": 0.96, "r²SCAN": -0.23}, "distance_between_the_minima_u½Å": {"HSE06": 2.81, "DD-r²SCAN": 2.86, "HISS": 2.98, "r²SCAN": 2.39}, "longest_move_of_an_atom_Å": {"HSE06": 0.19, "DD-r²SCAN": 0.19, "HISS": 0.24, "r²SCAN": 0.17}, "part_of_each_relaxation_energy_from_ions_beyond_the_cell_eV": 0.29, "states": [{"charge": 2, "net_spin_μB": 2, "structure_in_HSE06": "One La lies on a 7-fold site of Hf, with 8 O at 2.27 to 3.06 Å. One Al lies 0.41 Å from a 7-fold site of Hf, with 6 O at 1.83 to 2.11 Å. Those two atoms are 4.07 Å apart. Of the host's other atoms, these have drawn together: O–O from 2.72 to 1.47 Å.", "relaxation_is_a_rough_one_from_an_extended_curve_in": "HSE06, DD-r²SCAN and r²SCAN", "relaxation_energy_eV": {"HSE06": 1.17, "DD-r²SCAN": 1.32, "HISS": 1.49, "r²SCAN": 0.71}, "phonon_energy_meV": {"HSE06": 32, "DD-r²SCAN": 33, "HISS": 34, "r²SCAN": 28}, "Huang_Rhys_factor": {"HSE06": 31.0, "DD-r²SCAN": 35.0, "HISS": 39.0, "r²SCAN": 19.0}}, {"charge": 1, "net_spin_μB": 1, "structure_in_HSE06": "One La lies on a 7-fold site of Hf, with 8 O at 2.27 to 3.08 Å. One Al lies 0.46 Å from a 7-fold site of Hf, with 6 O at 1.83 to 2.17 Å. Those two atoms are 4.03 Å apart. Of the host's other atoms, these have drawn together: O–O from 2.72 to 1.47 Å.", "relaxation_energy_eV": {"HSE06": 1.44, "DD-r²SCAN": 1.51, "HISS": 1.65, "r²SCAN": 0.93}, "phonon_energy_meV": {"HSE06": 37, "DD-r²SCAN": 37, "HISS": 38, "r²SCAN": 37}, "Huang_Rhys_factor": {"HSE06": 35.0, "DD-r²SCAN": 36.0, "HISS": 39.0, "r²SCAN": 21.0}}], "electron_capture": {"reaction": "Al_Hf–La_Hf(+2) + e⁻ → Al_Hf–La_Hf(+1)", "centre": "attractive", "energy_released_eV": {"HSE06": 5.19, "DD-r²SCAN": 5.5, "HISS": 5.53, "r²SCAN": 4.7}, "barrier_rests_on_an_extended_curve_in": "HSE06, DD-r²SCAN, HISS and r²SCAN", "barrier_on_the_curves_eV": {"HSE06": "over 2.5", "DD-r²SCAN": "over 2.5", "r²SCAN": "over 2.5"}, "Marcus's_barrier_eV": {"HSE06": "over 2.5", "DD-r²SCAN": "over 2.5", "HISS": "over 2.5", "r²SCAN": "over 2.5"}, "emitted_light_eV": {"HSE06": 3.75, "DD-r²SCAN": 3.99, "HISS": 3.89, "r²SCAN": 3.77}, "its_width_at_0_K_eV": {"HSE06": 0.55, "DD-r²SCAN": 0.59, "HISS": 0.62, "r²SCAN": 0.43}, "doubts_on_the_cross_section": "In HSE06 the capture releases over three times its relaxation energy, where one vibration gives far too little, and other routes usually take over. An attractive centre often captures much faster through its hydrogen-like states.", "direct_multiphonon_cross_section_at_300_K_cm²": {"HSE06": "under 1e-24", "DD-r²SCAN": "under 1e-24", "HISS": "under 1e-24", "r²SCAN": "under 1e-24"}, "in_HSE06": {"coupling_eV_per_u½Å": 0.0071, "coupling_taken_at": "Al_Hf–La_Hf(+2)", "Sommerfeld_factor_at_300_K": 18.0}}, "hole_capture": {"reaction": "Al_Hf–La_Hf(+1) + h⁺ → Al_Hf–La_Hf(+2)", "centre": "repulsive", "energy_released_eV": {"HSE06": 0.43, "DD-r²SCAN": 0.83, "HISS": 0.96, "r²SCAN": -0.23}, "barrier_rests_on_an_extended_curve_in": "DD-r²SCAN and r²SCAN", "barrier_on_the_curves_eV": {"DD-r²SCAN": 0.05, "HISS": 0.06}, "Marcus's_barrier_eV": {"HSE06": 0.15, "DD-r²SCAN": 0.06, "HISS": 0.06, "r²SCAN": 0.34}, "absorbed_light_that_frees_the_carrier_eV": {"HSE06": 1.87, "DD-r²SCAN": 2.34, "HISS": 2.61, "r²SCAN": 0.7}, "direct_multiphonon_cross_section_at_300_K_cm²": {"HSE06": 1.5e-18, "DD-r²SCAN": 4.6e-17, "HISS": 4e-17, "r²SCAN": 1.8e-22}, "its_range_among_the_hybrids_in_decades": 1.5, "in_HSE06": {"coupling_eV_per_u½Å": 0.028, "coupling_taken_at": "Al_Hf–La_Hf(+2)", "Sommerfeld_factor_at_300_K": 0.016, "coefficient_at_300_K_cm³_per_s": 1.1e-11, "cross_section_cm²": {"150 K": 5.2e-20, "450 K": 8.2e-18}, "its_activation_energy_near_300_K_eV": 0.12}}, "agreement_between_methods": {"the_level_lies": {"in the gap's lower half": "HSE06, DD-r²SCAN and HISS", "outside the gap": "r²SCAN"}, "the_lower_barrier_on_the_curves_is": {"the hole's": "HSE06, DD-r²SCAN, HISS and r²SCAN"}, "the_electron's_capture_is": {"inverted": "HSE06, DD-r²SCAN, HISS and r²SCAN"}, "the_hole's_capture_is": {"not inverted": "HSE06, DD-r²SCAN, HISS and r²SCAN"}, "range_of_λ_among_the_hybrids_as_percent_of_its_mean": 19}, "atoms_in_HSE06": {"orbital_that_takes_the_carrier": "By Löwdin's projections at x = 0.5 and one k-point, which can make like atoms differ, it has 64% on O5 (mostly p), 9% on O9 (mostly p) and 7% on O13 (mostly p), and 4% on the half of the atoms that is furthest from the defect.", "bonds_and_near_distances_that_change_most_Å_from_+2_to_+1": ["O5–Al1 2.085 → 1.908", "Zr1–O5 2.298 → 2.125", "O14–Zr2 2.152 → 2.289", "O5–Zr2 2.188 → 2.061", "O3–Al1 1.869 → 1.970", "O13–Zr3 2.196 → 2.108"], "columns": "atom | place at x = 0, in Å from the defect's middle | move to x = 1, in Å | moments at x = 0 and 1, in μB | Bader charges likewise", "nearest_atoms": ["La1 | -1.45 1.43 -0.07 | 0.00 0.01 -0.01 | 0.05 0.05 | 2.21 2.20", "Al1 | 1.45 -1.43 0.07 | 0.02 0.10 0.16 | 0.01 0.00 | 2.59 2.58", "O1 | 0.03 -2.10 1.01 | -0.03 0.00 0.00 | 0.02 0.00 | -1.49 -1.50", "O2 | 2.56 -2.43 1.17 | -0.01 -0.05 0.03 | 0.00 0.00 | -1.48 -1.47", "O3 | 2.24 -2.41 -1.31 | -0.02 0.04 0.04 | 0.00 0.00 | -1.49 -1.47", "O4 | 1.22 0.16 -0.90 | 0.04 0.02 0.03 | 0.00 0.00 | -0.81 -0.82", "O5 | 1.79 -0.10 1.64 | 0.04 -0.07 0.06 | 0.77 0.00 | -0.90 -1.45", "O6 | 2.68 0.04 -0.81 | 0.04 0.03 -0.05 | 0.02 0.00 | -0.81 -0.81", "O7 | -2.85 2.68 1.21 | 0.01 0.00 0.01 | 0.00 0.00 | -1.36 -1.36", "O8 | -2.29 -0.54 -0.91 | 0.01 0.00 0.01 | 0.49 0.49 | -1.04 -1.05", "O9 | -0.64 0.46 1.92 | -0.12 0.05 0.03 | 0.08 0.00 | -1.30 -1.34", "O10 | -0.17 2.89 -1.43 | -0.01 0.01 -0.01 | 0.00 0.00 | -1.39 -1.40", "O11 | -0.11 2.98 1.22 | 0.05 -0.05 0.00 | 0.02 0.02 | -1.36 -1.36", "O12 | -3.04 2.65 -1.44 | -0.01 0.01 0.01 | 0.00 0.00 | -1.37 -1.38", "Zr1 | 3.64 -1.16 2.49 | -0.05 0.07 -0.04 | 0.01 0.00 | 2.74 2.74", "Zr2 | 0.91 1.70 2.52 | 0.06 -0.17 -0.04 | 0.00 0.00 | 2.74 2.74", "O13 | 4.32 0.57 1.65 | 0.10 0.03 0.00 | 0.07 0.01 | -1.34 -1.36", "O14 | -0.34 2.97 3.73 | 0.01 -0.02 0.00 | 0.00 0.00 | -1.38 -1.38", "Zr3 | 6.13 1.56 2.40 | 0.02 0.00 -0.01 | 0.02 0.02 | 2.74 2.73"]}, "curves_in_HSE06": {"columns": "x | Q in u½Å | the cell's energy in eV above its own minimum, of Al_Hf–La_Hf(+2) | of Al_Hf–La_Hf(+1). Brackets mark a point that the curve leaves out, as one charge's electrons are changing their state there or before it, and a dash one that wasn't obtained.", "points": ["-1.61 | -4.51 | 2.601 | –", "-1.18 | -3.32 | 1.401 | –", "-0.77 | -2.17 | 0.601 | –", "-0.38 | -1.07 | 0.144 | (1.387)", "0.00 | 0.00 | 0.000 | 1.152", "0.25 | 0.70 | 0.061 | 0.673", "0.50 | 1.40 | 0.240 | 0.307", "0.75 | 2.11 | 0.509 | 0.079", "1.00 | 2.81 | (0.672) | 0.000", "1.34 | 3.75 | (0.801) | 0.152", "1.66 | 4.67 | (1.236) | 0.615", "1.99 | 5.58 | (2.008) | 1.417", "2.31 | 6.49 | (3.173) | 2.620"]}, "host_crystal": {"primitive_cell_Å": ["0.0000 5.0511 0.0000", "-0.0077 0.0000 5.0781", "5.2654 0.0000 -0.0080"], "supercell_matrix": [[-2, 1, -1], [1, -2, -1], [-1, -2, 1]], "nearest_image_Å": 12.5, "means_over_directions_in_r²SCAN": {"optical_permittivity": 4.88, "static_permittivity": 23.6, "mean_longitudinal_optical_phonon_meV": 83}, "masses_of_one_band_and_valley_in_HSE06": {"electron": {"density_of_states": 1.8, "harmonic_mean": 1.8}, "hole": {"density_of_states": 2.5, "harmonic_mean": 1.7}}}, "notes_on_the_results": {"notes_with_values_in_HSE06_unless_they_name_another_method": ["The search for starts, in HSE06 or r²SCAN, met a state well under its own lowest Al_Hf–La_Hf(+2), at this charge or another, in which the host had rearranged further or another defect had formed. That state wasn't taken as a start.", "This Al_Hf–La_Hf(+1) lies 0.06 eV above the lowest that was found at that charge, and so is metastable. The level between the two charges' lowest states is at 0.36 eV from the valence band's edge.", "The search for starts, in HSE06 or r²SCAN, met a state well under its own lowest Al_Hf–La_Hf(+1), at this charge or another, in which the host had rearranged further or another defect had formed. That state wasn't taken as a start.", "In r²SCAN the level lies outside the gap, so one of the two charges would give up its carrier to a band.", "With no defect, this host traps two holes in HSE06 as an O–O bond, and this level is little deeper than that, if at all. "]}, "run_times": ["HSE06 relaxation and search for lower electronic states in our DFT code, 3 runs (144 atoms): 41 to 43 s each on one H100.", "HSE06 in our DFT code: both charges' relaxations, the points of both curves, and the searches for lower electronic states (144 atoms): 312 s on one H100.", "HSE06 relaxation of the perfect supercell, and band edges in the primitive cell, in our DFT code (144 atoms): 24 s on one H200.", "HSE06 electron–phonon couplings with the band edges in our DFT code (144 atoms): 118 s on one H100.", "DD-r²SCAN in our DFT code: both charges' relaxations, the points of both curves, and the searches for lower electronic states (144 atoms): 378 s on one H100.", "DD-r²SCAN relaxation of the perfect supercell, and band edges in the primitive cell, in our DFT code (144 atoms): 24 s on one H200.", "HISS in our DFT code: both charges' relaxations, the points of both curves, and the searches for lower electronic states (144 atoms): 441 s on one H100.", "HISS relaxation of the perfect supercell, and band edges in the primitive cell, in our DFT code (144 atoms): 34 s on one H200.", "r²SCAN in our DFT code: both charges' relaxations, the points of both curves, and the searches for lower electronic states (144 atoms): 1,259 s on 32 vCPUs (Intel Xeon 6975P-C).", "r²SCAN relaxation of the perfect supercell, and band edges in the primitive cell, in our DFT code (144 atoms): 17 s on 32 vCPUs (AMD EPYC)."]}